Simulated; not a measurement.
{"formula": "IrAl4Ge", "space_group": "I4_1/amd", "property": "Mössbauer parameters", "of": {"nucleus": "193Ir"}, "method": {"name": "r²SCAN", "program": "dft", "known_error": "These runs use's own PAW data, which differ from the ground state's."}, "notes": ["Spin–orbit coupling is left out, which can move the gradients at and beside Ir. In our tests it moved some heavy elements' by next to nothing, and Bi's in Bi₂Se₃ by over half."], "caution": "Some of these results are doubtful; see the notes after them.", "structure": {"origin_choice": 2, "cell": {"a": 5.985, "c": 11.818}, "sites": [["Ir", "4a", 0, 0.75, 0.125], ["Al", "16f", 0.227, 0, 0], ["Ge", "4b", 0, 0.25, 0.375]], "relaxed_in": "r²SCAN", "starting_structure": "a calculated one from the Alexandria database"}, "values": {"sites": {"Ir": {"isomer_shift_mm_per_s": 1.21, "quadrupole_splitting_mm_per_s": -0.14}}}, "ground_state": {"method": "r²SCAN", "program": "dft", "energy_above_hull_meV_per_atom": 0, "magnetic_order": "none"}, "notes_on_the_results": {"notes": ["The parameters are for atoms at rest. Velocities are for the γ ray of 73 keV. The splitting has the sign of eQVzz, for the ground level's tabulated quadrupole moment Q of +751 mb (Stone, IAEA, INDC(NDS)-0833, 2021).", "At Ir, a coarser mesh of k-points changes the quadrupole splitting by 0.07 mm/s.", "So its gradient, in 10²¹ V/m², isn't given as a value: Vzz = −0.88 along c and η = 0.", "By Löwdin's projections in the DFT code, Ir's d orbitals hold 8.27 electrons, and dxy + dx²−y² − (dxz + dyz)/2 − dz² is 0.00, with z along the axis of Vzz. These counts move charge from anions to cations, so they compare only between sites with like neighbours, and to about 0.03 electron. A positive imbalance makes Vzz more positive, but uneven p orbitals, which aren't counted, often outweigh it.", "The isomer shift is against Ir metal, from the density at the nucleus by a straight line that is fitted to the measured shifts of 7 sites. So few sites make the known error itself unsure, and five of them are complex ions, which we calculated in salts of our own choice."]}, "run_times": {"this_property": ["r²SCAN single point with electric field gradients (12 atoms, 972 k-points): 36 s on 4 vCPUs (Intel Xeon).", "r²SCAN single point with electric field gradients on a coarser k-mesh as a check (12 atoms, 432 k-points): 15 s on 4 vCPUs (Intel Xeon).", "r²SCAN single point (12 atoms, 432 k-points): 21 s on 4 vCPUs (AMD EPYC).", "Together these used 4.8 vCPU-minutes."]}}